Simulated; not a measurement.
{"series": "recombinative desorption, as the site changes (reaction: H* + H* → H₂(g); crystal: GaN; face: (10-10); cover of the other sites: none)", "what_changes": "the site", "about": "These values are gathered from the members' own records, and the series may have further members that aren't given here. A pair of members is compared in the methods that have both. The methods disagree on it if two put it in opposite orders, each by more than any stated margin, and it's otherwise too close to tell if one is within that margin. Signs are counted likewise. A percentage is null where the mean size is within the margin. Agreement between methods doesn't show that they're right.", "quantities": [{"quantity": "the barrier from the lowest earlier minimum on the surface to the saddle, in eV", "methods_and_checks": ["Plane-wave PAW DFT on slabs in the DFT code, with no zero-point terms. A learned potential proposed the structures, r²SCAN+rVV10 converged them, and any other method is a single point on those. This sort of step missed our check against measurements. Against 6 measured barriers to the desorption of H₂ from Si, Ge and diamond, and of HCl and HBr from Ge, with zero-point terms added and the lowest of our mechanisms for each, r²SCAN+rVV10 was off by 0.33 eV on average (15% of their mean size), and too high in 4. On the same structures the error was 0.34 eV (15%) in HSE06-D3(BJ), 0.43 eV (19%) in rev-vdW-DF2, 0.49 eV (21%) in RPBE. Of 8 differences over 0.3 eV between those cases, r²SCAN+rVV10 had the right sign in 8, and was off by 0.63 eV (39%) on average. Most of the references rest on desorption peaks with an assumed prefactor, and are uncertain by about 15%. The largest misses, on diamond, are each for one mechanism. RPBE has no dispersion term, so can put a state that dispersion binds, as it does a large adsorbed molecule, far too high. The methods' agreement is therefore also counted without it."], "members": [{"member": "at two bonded surface atoms (Ga–H and N–H)", "r²SCAN+rVV10": 2.47, "HSE06-D3(BJ)": 2.53, "rev-vdW-DF2": 2.39, "RPBE": 2.4, "ωB97M-V": 2.68}, {"member": "at two top atoms that face each other across a trough (Ga–H and N–H)", "r²SCAN+rVV10": 1.4, "HSE06-D3(BJ)": 1.46, "rev-vdW-DF2": 1.31, "RPBE": 1.35, "ωB97M-V": 1.61}], "agreement": {"margin": 0.03, "all methods but RPBE": {"on_each_member's_sign": {"agree": 2, "disagree": 0}, "on_each_pair's_order": {"agree": 1, "disagree": 0}}, "all methods": {"on_each_member's_sign": {"agree": 2, "disagree": 0}, "on_each_pair's_order": {"agree": 1, "disagree": 0}}, "HSE06-D3(BJ) against r²SCAN+rVV10": {"on_each_member's_sign": {"agree": 2, "disagree": 0}, "on_each_pair's_order": {"agree": 1, "disagree": 0}, "mean_difference": 0.06, "mean_absolute_difference_as_percent_of_the_mean_size": 3.1, "mean_absolute_difference_in_changes_between_members_as_percent_of_their_mean_size": 0.0}, "rev-vdW-DF2 against r²SCAN+rVV10": {"on_each_member's_sign": {"agree": 2, "disagree": 0}, "on_each_pair's_order": {"agree": 1, "disagree": 0}, "mean_difference": -0.085, "mean_absolute_difference_as_percent_of_the_mean_size": 4.4, "mean_absolute_difference_in_changes_between_members_as_percent_of_their_mean_size": 0.9}, "ωB97M-V against r²SCAN+rVV10": {"on_each_member's_sign": {"agree": 2, "disagree": 0}, "on_each_pair's_order": {"agree": 1, "disagree": 0}, "mean_difference": 0.21, "mean_absolute_difference_as_percent_of_the_mean_size": 10.9, "mean_absolute_difference_in_changes_between_members_as_percent_of_their_mean_size": 0.0}, "RPBE against r²SCAN+rVV10": {"on_each_member's_sign": {"agree": 2, "disagree": 0}, "on_each_pair's_order": {"agree": 1, "disagree": 0}, "mean_difference": -0.06, "mean_absolute_difference_as_percent_of_the_mean_size": 3.1, "mean_absolute_difference_in_changes_between_members_as_percent_of_their_mean_size": 1.9}}}, {"quantity": "the largest rise on the whole way from the reactants to the products, any desorption included, in eV", "methods_and_checks": ["Plane-wave PAW DFT on slabs in the DFT code, with no zero-point terms. A learned potential proposed the structures, r²SCAN+rVV10 converged them, and any other method is a single point on those. This sort of step missed our check against measurements. Against 6 measured barriers to the desorption of H₂ from Si, Ge and diamond, and of HCl and HBr from Ge, with zero-point terms added and the lowest of our mechanisms for each, r²SCAN+rVV10 was off by 0.33 eV on average (15% of their mean size), and too high in 4. On the same structures the error was 0.34 eV (15%) in HSE06-D3(BJ), 0.43 eV (19%) in rev-vdW-DF2, 0.49 eV (21%) in RPBE. Of 8 differences over 0.3 eV between those cases, r²SCAN+rVV10 had the right sign in 8, and was off by 0.63 eV (39%) on average. Most of the references rest on desorption peaks with an assumed prefactor, and are uncertain by about 15%. The largest misses, on diamond, are each for one mechanism. RPBE has no dispersion term, so can put a state that dispersion binds, as it does a large adsorbed molecule, far too high. The methods' agreement is therefore also counted without it."], "members": [{"member": "at two bonded surface atoms (Ga–H and N–H)", "r²SCAN+rVV10": 2.47, "HSE06-D3(BJ)": 2.53, "rev-vdW-DF2": 2.39, "RPBE": 2.4, "ωB97M-V": 2.68}, {"member": "at two top atoms that face each other across a trough (Ga–H and N–H)", "r²SCAN+rVV10": 1.44, "HSE06-D3(BJ)": 1.52, "rev-vdW-DF2": 1.31, "RPBE": 1.35, "ωB97M-V": 1.61}], "agreement": {"margin": 0.03, "all methods but RPBE": {"on_each_member's_sign": {"agree": 2, "disagree": 0}, "on_each_pair's_order": {"agree": 1, "disagree": 0}}, "all methods": {"on_each_member's_sign": {"agree": 2, "disagree": 0}, "on_each_pair's_order": {"agree": 1, "disagree": 0}}, "HSE06-D3(BJ) against r²SCAN+rVV10": {"on_each_member's_sign": {"agree": 2, "disagree": 0}, "on_each_pair's_order": {"agree": 1, "disagree": 0}, "mean_difference": 0.07, "mean_absolute_difference_as_percent_of_the_mean_size": 3.6, "mean_absolute_difference_in_changes_between_members_as_percent_of_their_mean_size": 1.9}, "rev-vdW-DF2 against r²SCAN+rVV10": {"on_each_member's_sign": {"agree": 2, "disagree": 0}, "on_each_pair's_order": {"agree": 1, "disagree": 0}, "mean_difference": -0.105, "mean_absolute_difference_as_percent_of_the_mean_size": 5.4, "mean_absolute_difference_in_changes_between_members_as_percent_of_their_mean_size": 4.9}, "ωB97M-V against r²SCAN+rVV10": {"on_each_member's_sign": {"agree": 2, "disagree": 0}, "on_each_pair's_order": {"agree": 1, "disagree": 0}, "mean_difference": 0.19, "mean_absolute_difference_as_percent_of_the_mean_size": 9.7, "mean_absolute_difference_in_changes_between_members_as_percent_of_their_mean_size": 3.9}, "RPBE against r²SCAN+rVV10": {"on_each_member's_sign": {"agree": 2, "disagree": 0}, "on_each_pair's_order": {"agree": 1, "disagree": 0}, "mean_difference": -0.08, "mean_absolute_difference_as_percent_of_the_mean_size": 4.1, "mean_absolute_difference_in_changes_between_members_as_percent_of_their_mean_size": 1.9}}}, {"quantity": "the reaction energy, in eV", "methods_and_checks": ["Plane-wave PAW DFT on slabs in the DFT code, with no zero-point terms. A learned potential proposed the structures, r²SCAN+rVV10 converged them, and any other method is a single point on those. This sort of step missed our check against measurements. Against 6 measured barriers to the desorption of H₂ from Si, Ge and diamond, and of HCl and HBr from Ge, with zero-point terms added and the lowest of our mechanisms for each, r²SCAN+rVV10 was off by 0.33 eV on average (15% of their mean size), and too high in 4. On the same structures the error was 0.34 eV (15%) in HSE06-D3(BJ), 0.43 eV (19%) in rev-vdW-DF2, 0.49 eV (21%) in RPBE. Of 8 differences over 0.3 eV between those cases, r²SCAN+rVV10 had the right sign in 8, and was off by 0.63 eV (39%) on average. Most of the references rest on desorption peaks with an assumed prefactor, and are uncertain by about 15%. The largest misses, on diamond, are each for one mechanism. RPBE has no dispersion term, so can put a state that dispersion binds, as it does a large adsorbed molecule, far too high. The methods' agreement is therefore also counted without it."], "members": [{"member": "at two bonded surface atoms (Ga–H and N–H)", "r²SCAN+rVV10": 1.94, "HSE06-D3(BJ)": 2.02, "rev-vdW-DF2": 1.75, "RPBE": 1.57, "ωB97M-V": 2.03}, {"member": "at two top atoms that face each other across a trough (Ga–H and N–H)", "r²SCAN+rVV10": 1.44, "HSE06-D3(BJ)": 1.52, "rev-vdW-DF2": 1.29, "RPBE": 1.12, "ωB97M-V": 1.52}], "agreement": {"margin": 0.03, "all methods but RPBE": {"on_each_member's_sign": {"agree": 2, "disagree": 0}, "on_each_pair's_order": {"agree": 1, "disagree": 0}}, "all methods": {"on_each_member's_sign": {"agree": 2, "disagree": 0}, "on_each_pair's_order": {"agree": 1, "disagree": 0}}, "HSE06-D3(BJ) against r²SCAN+rVV10": {"on_each_member's_sign": {"agree": 2, "disagree": 0}, "on_each_pair's_order": {"agree": 1, "disagree": 0}, "mean_difference": 0.08, "mean_absolute_difference_as_percent_of_the_mean_size": 4.7, "mean_absolute_difference_in_changes_between_members_as_percent_of_their_mean_size": 0.0}, "rev-vdW-DF2 against r²SCAN+rVV10": {"on_each_member's_sign": {"agree": 2, "disagree": 0}, "on_each_pair's_order": {"agree": 1, "disagree": 0}, "mean_difference": -0.17, "mean_absolute_difference_as_percent_of_the_mean_size": 10.1, "mean_absolute_difference_in_changes_between_members_as_percent_of_their_mean_size": 8.0}, "ωB97M-V against r²SCAN+rVV10": {"on_each_member's_sign": {"agree": 2, "disagree": 0}, "on_each_pair's_order": {"agree": 1, "disagree": 0}, "mean_difference": 0.085, "mean_absolute_difference_as_percent_of_the_mean_size": 5.0, "mean_absolute_difference_in_changes_between_members_as_percent_of_their_mean_size": 2.0}, "RPBE against r²SCAN+rVV10": {"on_each_member's_sign": {"agree": 2, "disagree": 0}, "on_each_pair's_order": {"agree": 1, "disagree": 0}, "mean_difference": -0.345, "mean_absolute_difference_as_percent_of_the_mean_size": 20.4, "mean_absolute_difference_in_changes_between_members_as_percent_of_their_mean_size": 10.0}}}]}